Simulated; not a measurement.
{"formula": "TaMo2O6", "space_group": "P4_2nm", "property": "magnetocrystalline anisotropy and orbital moments", "method": {"name": "r²SCAN with spin–orbit coupling, in the projected form, by second variation, and then self-consistently, without the spins' canting", "program": "dft", "known_error": "Our tests hardly cover such a crystal, and so don't give its error. r²SCAN has no unique form for spins that can tilt. On 60 random magnets with small cells, in the DFT code but with older PAW data and coarser k-meshes, the spin–orbit part in its multicollinear form, which we trust less, differed from the projected form's by a median of 21%, and had the other sign for 6."}, "notes": ["With 4d and 5d ions we have set three insulators against measurements, whose sizes are uncertain by a factor of two or three. For SrRu₂O₆ and NaOsO₃ r²SCAN gave the measured easy axis, but a smaller size, by up to about five times, or fifteen with canting left out. For (NH₄)₂ReF₆, with rubidium standing in for its ammonium, it gave about twice the size that a powder's susceptibility suggests, and the other sign.", "The remaining notes are on the crystal's structure and ground state.", "The gap in r²SCAN+U may be too narrow, but a U on Mo or W can also open a gap in a crystal that is really a metal.", "r²SCAN+U can choose the wrong magnetic order, or give one to a crystal that really has none.", "With a U, an order of the d orbitals can distort a crystal far more than it really does."], "caution": "Some of these results are doubtful; see the notes after them.", "values": {"anisotropy_constant_MJ_per_m3": 0.38, "anisotropy_energy_meV_per_magnetic_atom": 0.13, "easy_axis": "c", "direction_is_clear_of_the_known_error": null, "orbital_moments_μB": {"spins along c": {"Mo1": -0.07, "Mo2": -0.061}, "spins along a": {"Mo1": -0.074, "Mo2": -0.067}}}, "structure": {"cell": {"a": 4.763, "c": 9.396}, "sites": [["Ta", "2a", 0, 0, 0], ["Mo", "2a", 0, 0, 0.3331], ["Mo", "2a", 0, 0, 0.664], ["O", "4c", 0.1898, 0.1898, 0.1588], ["O", "4c", 0.2012, 0.2012, 0.8394], ["O", "4c", 0.2064, 0.2064, 0.4931]], "relaxed_in": "r²SCAN+U (U = 2.7 eV on Mo)", "starting_structure": "a calculated one from the Alexandria database"}, "ground_state": {"method": "r²SCAN+U", "program": "dft", "energy_above_hull_meV_per_atom": 15, "magnetic_order": "antiferromagnetic"}, "notes_on_the_results": {"notes": ["In the calculated order, spins are opposed in all of the Mo1–Mo2 pairs at 3.11 Å and in none at 3.72 Å. An element's sites are numbered as they come in the structure. The real crystal's pattern can be another.", "These values may be far off, even in sign, since it is an insulator whose Mo has 2 of one spin's d orbitals, and none of the other's, over 80% full.", "Spin–orbit coupling is added to the collinear state by second variation, and then self-consistently. In r²SCAN the spin moments within atomic spheres are Mo1 ±1.18, Mo2 ±1.54 μB. This calculation leaves out the U, so its moments and gap differ from the ground state's. Without spin–orbit coupling, and on a rough k-mesh, the gap is about 0.2 eV. With the coupling, the narrowest in the self-consistent runs is 0.17 eV.", "The easy axis comes out as c. Spins at right angles to it, along a, cost 0.127 meV per magnetic atom more, so K = 0.381 MJ/m³, to within about 0.002 from the k-points and their smearing. In our tests on insulators semilocal functionals have missed by as much as this K, so which direction is easiest is in some doubt.", "In meV per magnetic atom, the energy along a less that along c is made of +0.168 from spin–orbit coupling in second variation, −0.004 from making it self-consistent and −0.037 from the dipolar fields between the atoms (without a sample's shape). Half the change in each element's spin–orbit energy is Ta +0.060, Mo +0.108, O +0.002. That splits what two elements cause together equally between them, and would add up to the first part if second order were exact.", "Orbital moments are means over a site's atoms, projected on orthogonalised (Löwdin) atomic orbitals, in second variation, and positive where parallel to the atom's spin.", "The dipolar part is summed over the spin density of the run without spin–orbit coupling. It leaves out each atom's field on itself, taking an atom to be all the points that lie nearest to it. With touching spheres as the atoms, it would be −0.040 meV per magnetic atom, in place of −0.037.", "In its projected form, r²SCAN sees the spin density only along the direction that is being tested, so a tilt of the spins away from that direction has no exchange field. Symmetry lets the spins cant when they lie along some of these directions. The projected form leaves out the energy of that canting, which can exceed the whole anisotropy, and reverse its sign. Second variation in the multicollinear form, which includes canting but can also give an ion a false anisotropy, above all one of spin ½, would make the whole energy along a less that along c +0.116 meV per magnetic atom, in place of +0.127.", "The finest k-mesh has 512 points, with a smearing of 0.05 eV. The directions are compared by their free energies at that smearing. The PAW data and the cutoff, of 594 eV, are the defaults of the DFT code.", "The anisotropy is for 0 K, and includes the dipolar energy. We haven't tested the orbital moments against measurements. The anisotropy belongs to the distorted crystal, and can be quite different in space group P4_2/mnm, with which the relaxation began.", "The remaining notes are on the crystal's structure and ground state.", "The crystal's relaxation began in space group P4_2/mnm with 18 atoms in the primitive cell, and didn't keep that symmetry.", "A U works against bonds between atoms of Mo or W, and favours moments in their place: in our tests with r²SCAN, it removed the pairs of MoO₂'s measured structure, and took the real La₂Mo₂O₇ from 9 to 67 meV per atom above the hull. Here such atoms have moments and lie near enough to bond, so those moments, the structure and any gap may be false, and the crystal may seem more stable than it is."]}, "run_times": {"this_property": ["r²SCAN single point (18 atoms, 64 k-points, spin-polarised): 22 s on 16 vCPUs (Intel Xeon).", "NumPy and SciPy, dipolar sum over the spin density: 7 s on 16 vCPUs (Intel Xeon).", "r²SCAN single point with force-theorem magnetic anisotropy, continued from the converged state, 2 runs (18 atoms, 64 k-points, spin-polarised): 33 s and 1.7 min (512-point k-mesh for the non-self-consistent bands) on 16 vCPUs (Intel Xeon).", "r²SCAN+SOC single point, 2 runs (18 atoms, 512 k-points, non-collinear): 2.7 to 5.8 min each on 16 vCPUs (Intel Xeon).", "r²SCAN single point with force-theorem magnetic anisotropy (18 atoms, 64 k-points, 512-point k-mesh for the non-self-consistent bands, spin-polarised): 2.4 min on 16 vCPUs (Intel Xeon).", "Together these used 3.6 vCPU-hours."]}}